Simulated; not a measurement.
{"formula": "SrZnGe2", "space_group": "Cmcm", "property": "electric field gradients and quadrupole couplings", "method": {"name": "r²SCAN", "program": "dft", "known_error": "In our tests on 74 crystals, 83 quadrupole couplings of various elements lay typically 10% from the measured ones, and within 25% four times in five, though small ones can be far off."}, "notes": ["The gradients are for atoms at rest. Vzz is the tensor's principal value of largest size. A coupling is the size of eQVzz/h, for the isotope's tabulated quadrupole moment Q (Stone, IAEA, INDC(NDS)-0833, 2021). A site's number counts its element's sites in the structure's order."], "caution": "Some of these results are doubtful; see the notes after them.", "values": {"sites": {"Sr": {"Vzz_1e21_V_per_m2": -1.78, "asymmetry": 0.45, "isotope": "87Sr", "quadrupole_coupling_size_MHz": 13.1, "highest_NQR_line_MHz": 2.15}, "Zn": {"Vzz_1e21_V_per_m2": 1.87, "asymmetry": 0.46, "Vzz_axis": "along a", "isotope": "67Zn", "quadrupole_coupling_size_MHz": 5.53, "highest_NQR_line_MHz": 1.6}, "Ge1": {"Vzz_1e21_V_per_m2": 9.62, "asymmetry": 0.59, "isotope": "73Ge", "quadrupole_coupling_size_MHz": 45.6, "highest_NQR_line_MHz": 7.38}, "Ge2": {"Vzz_1e21_V_per_m2": -12.8, "asymmetry": 0.71, "isotope": "73Ge", "quadrupole_coupling_size_MHz": 60.7, "highest_NQR_line_MHz": 9.69}}}, "structure": {"cell": {"a": 4.663, "b": 17.783, "c": 4.262}, "sites": [["Sr", "4c", 0, 0.1034, 0.25], ["Zn", "4c", 0, 0.3241, 0.25], ["Ge", "4c", 0, 0.4623, 0.25], ["Ge", "4c", 0, 0.7524, 0.25]], "relaxed_in": "r²SCAN", "starting_structure": "a calculated one from the Alexandria database"}, "ground_state": {"method": "r²SCAN", "program": "dft", "energy_above_hull_meV_per_atom": 20, "magnetic_order": "none"}, "notes_on_the_results": {"notes": ["At Sr, Ge1 and Ge2, a coarser mesh of k-points may change the gradient by up to a quarter, or by 0.04 × 10²¹ V/m² where it is small."]}, "run_times": {"this_property": ["r²SCAN single point with electric field gradients, 2 runs (8 atoms): 8 s (1,188 k-points) and 19 s (2,160 k-points) on 16 vCPUs (AMD EPYC)."]}}